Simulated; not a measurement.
{"material": "amorphous SiO₂/largely crystalline HfO₂ with an oxide layer of 75% Yb and 25% Ba", "family": "dipole layers between amorphous silica and largely crystalline hafnia", "design": {"dopant": "Ba", "codopant": "Yb", "share": 75}, "added_cations_1e14_per_cm2": {"Ba": 1.81, "Yb": 5.44}, "method": "Learned potentials made this structure. NEP89 quenched the two films, and PET-MAD relaxed them, and then, with every mass set to 25 u, melted the middle of the stack at 5000 K, held it at 3200 K for 4.5 ps, cooled it to 1400 K in 9 ps and then to 100 K, and relaxed it. r²SCAN in VASP at 420 eV (PAW, Γ point, dipole correction) then relaxed it for up to 12 steps, towards 0.12 eV/Å. Atoms tagged 0 stayed where the potentials put them, and those tagged 2 moved as one body. A threshold shift is the vacuum step of a blank, which is the same stack with a layer of HfO₂, less this stack's. The learned potential is poor for open 4f shells, so it melted Lu in place of Yb, and only the DFT relaxation tells the two apart. There Yb is trivalent, with its 4f electrons held in the core, so their levels are left out of the gap. Our DFT code has no PAW file of Eu, Gd or Yb with 4f in the core, so VASP calculated these cells. The undoped ones are our DFT code's.", "check_against_measurements": "This method missed its check: for six elements, differences between mean shifts were 0.32 V off, where 0.25 was allowed and predicting no change gives 0.44. That supports a large change's direction, and not its size. The other quantities are unchecked. No measured shift was compared for Ba. No measured shift was compared for Yb.", "limits": "There is no silicon channel, gate metal or fixed charge, and the layer was put at the interface by hand. The potentials have no explicit long-range electrostatics. PET-MAD's energies favour large dipoles more than r²SCAN's do, so it probably exaggerates differences between layers. The slab's free faces can set its gap. The melt's height is fixed by an assumed volume for each oxide, which the added thickness mostly repeats.", "note": "This is one small glass. Its step scatters from glass to glass by 0.6 to 1.2 V, depending on the layer, so only the mean of many is a prediction. A state's shares are of its weight inside VASP's PAW spheres, and another division would give other shares.", "zero_of_the_shifts": "The blank only adds HfO₂ to HfO₂, which should shift nothing, yet its vacuum step lies 0.26 ± 0.05 V from that of the stack with no layer, for an unknown cause. So the zero of these shifts is unsure by about that much, and those from the blank were mostly more negative than the measured ones.", "threshold_shift_of_all_cells_V": {"mean": -0.688, "standard_error": 0.084, "cells": 128, "mean_from_the_stack_with_no_layer": -0.423}, "r2SCAN": {"vacuum_step_hafnia_less_silica_eV": -2.068, "slab_gap_eV": 3.83, "highest_filled_state_shares": {"Si": 0.01, "O": 0.98, "Hf": 0.0, "Yb": 0.01, "Ba": 0.0}, "lowest_empty_state_shares": {"Si": 0.0, "O": 0.14, "Hf": 0.86, "Yb": 0.0, "Ba": 0.0}, "threshold_shift_V": 0.284, "largest_force_left_eV_per_angstrom": 0.278, "dopants": {"Ba": {"effective_coordination_number": 6.63, "oxygen_bond_angstrom": 2.705, "share_of_its_oxygens_on_Si": 0.4, "share_of_its_oxygens_on_Hf": 0.6}, "Yb": {"effective_coordination_number": 4.73, "oxygen_bond_angstrom": 2.177, "share_of_its_oxygens_on_Si": 0.58, "share_of_its_oxygens_on_Hf": 0.42}}, "Si_O_Si_bridges": 41, "oxygens_on_one_Si": 14, "O_O_bonds": 0}, "structure_from_the_learned_potentials": {"cell_angstrom": [10.5, 10.5, 29.0], "elements": "Si Si Si O O Si O Si O O O O O Si O Si O Si O O O Si O O Si O O O O O Si Si Si O Si Si O Si O O O O Si O Si O O O O O Si Si O O O Si Si O O O Si O O Si O O O O O O O O O O Hf O Hf Hf Hf O O Hf O O O O O O Hf Hf O Hf Hf O O Hf Hf O O Hf Hf Hf O O O Hf O Hf O Hf Hf O O O O O Hf O O Hf O O O O O O O O O O Hf O O O O O Hf O O Hf O O O Hf Yb Yb O Ba O O Yb O O O O O Yb O O Yb Yb Ba O", "tags": "0111111110000101010111011111001000110011111001111100000000010000100101112111222211211221122121221212212121112212111211221111212112112221212222211111111111111111111", "positions_angstrom": [[6.223, 4.49, 6.376], [6.163, 4.363, 9.52], [8.46, 2.477, 10.626], [2.576, 6.13, 15.042], [5.187, 6.061, 15.287], [9.971, 6.181, 10.349], [0.45, 5.242, 9.36], [1.221, 10.448, 12.821], [9.81, 5.27, 11.63], [4.187, 0.811, 5.726], [7.568, 8.087, 5.828], [6.368, 3.982, 7.904], [7.666, 4.291, 5.628], [4.001, 6.035, 14.25], [9.73, 7.758, 7.309], [3.893, 2.598, 10.835], [4.166, 2.169, 7.92], [4.723, 3.224, 13.646], [9.373, 4.705, 7.563], [9.095, 2.528, 12.093], [2.749, 9.577, 13.174], [2.805, 8.039, 12.483], [4.89, 8.663, 6.181], [0.101, 6.806, 15.176], [7.194, 9.705, 15.392], [4.79, 3.751, 10.108], [8.525, 6.74, 9.762], [6.818, 8.894, 10.354], [3.679, 10.112, 8.019], [10.27, 10.38, 7.036], [7.262, 10.218, 9.373], [9.988, 9.17, 8.05], [6.169, 7.696, 6.636], [6.127, 0.39, 8.201], [7.023, 7.347, 9.657], [1.169, 6.135, 14.158], [9.416, 6.224, 5.279], [9.2, 7.764, 5.774], [9.744, 2.93, 9.697], [0.777, 4.644, 13.742], [4.092, 7.288, 13.147], [0.954, 10.059, 11.234], [1.25, 8.765, 10.281], [8.571, 9.499, 8.727], [10.389, 3.931, 8.575], [6.141, 5.971, 9.932], [7.791, 1.02, 10.211], [7.345, 3.635, 10.36], [0.22, 7.584, 10.592], [8.285, 10.236, 16.551], [9.216, 4.729, 5.933], [3.746, 9.859, 6.399], [6.428, 7.874, 8.26], [5.076, 3.48, 5.771], [2.205, 9.547, 5.859], [0.645, 10.102, 5.703], [0.906, 2.618, 6.034], [0.977, 9.071, 8.67], [0.717, 1.18, 5.231], [2.369, 3.018, 10.841], [3.995, 2.358, 6.3], [5.842, 6.102, 6.338], [2.51, 2.918, 5.908], [4.596, 0.791, 8.682], [4.292, 1.098, 10.221], [0.59, 2.769, 7.654], [10.373, 3.712, 5.357], [2.719, 8.245, 10.864], [10.183, 8.895, 5.008], [8.074, 8.357, 14.983], [4.478, 2.304, 12.358], [3.906, 4.61, 13.463], [9.731, 4.68, 22.17], [6.239, 0.717, 18.349], [7.936, 4.708, 18.33], [9.431, 3.33, 17.929], [0.982, 0.545, 22.463], [6.231, 8.453, 23.56], [2.727, 3.206, 23.562], [6.231, 9.927, 22.171], [4.511, 3.36, 20.179], [9.732, 2.348, 19.885], [6.23, 1.954, 21.977], [0.939, 0.76, 20.331], [0.726, 0.065, 16.571], [4.479, 1.91, 23.935], [0.981, 1.915, 23.935], [4.493, 0.791, 20.248], [6.234, 2.139, 19.848], [9.73, 3.208, 23.562], [2.732, 9.93, 22.176], [9.567, 7.237, 19.824], [6.228, 3.205, 23.562], [7.927, 5.997, 20.3], [0.981, 7.163, 23.936], [9.734, 8.457, 23.564], [4.46, 10.079, 18.53], [2.731, 1.957, 21.977], [5.765, 8.89, 15.497], [4.48, 0.543, 22.462], [4.478, 5.791, 22.456], [7.968, 10.005, 18.686], [6.234, 7.203, 21.973], [4.559, 6.018, 20.357], [7.976, 1.91, 23.933], [0.956, 10.193, 18.554], [6.184, 6.043, 18.304], [2.705, 2.335, 19.892], [7.982, 7.16, 23.929], [0.98, 5.796, 22.459], [6.267, 7.418, 19.853], [0.977, 4.357, 23.989], [3.184, 3.402, 17.971], [0.143, 9.743, 13.771], [2.685, 0.932, 18.448], [4.479, 4.351, 23.983], [9.904, 1.812, 16.536], [0.977, 6.528, 20.161], [9.737, 1.959, 21.979], [2.731, 8.455, 23.562], [4.57, 8.556, 19.922], [7.933, 3.34, 19.99], [6.131, 3.39, 18.066], [7.925, 0.794, 20.32], [7.979, 4.352, 23.985], [7.953, 8.565, 20.131], [9.733, 9.93, 22.175], [8.603, 2.446, 15.299], [0.982, 3.341, 19.836], [6.23, 4.677, 22.17], [2.888, 7.268, 19.81], [9.64, 0.911, 18.444], [4.482, 7.158, 23.929], [2.729, 7.206, 21.975], [9.741, 7.209, 21.976], [2.435, 8.861, 18.659], [7.979, 5.792, 22.458], [9.939, 8.84, 18.586], [2.728, 4.679, 22.174], [7.98, 0.541, 22.462], [4.483, 9.6, 23.987], [7.979, 9.602, 23.988], [0.983, 9.605, 23.992], [4.571, 4.72, 18.675], [0.68, 3.266, 12.068], [2.798, 1.905, 16.496], [6.4, 8.664, 18.113], [8.492, 4.738, 13.679], [3.193, 6.128, 18.232], [1.421, 1.49, 13.096], [4.545, 10.399, 14.581], [7.55, 4.9, 16.338], [3.968, 0.025, 16.541], [6.245, 3.564, 13.979], [9.266, 6.222, 18.138], [6.601, 0.566, 14.713], [6.657, 2.73, 15.842], [0.995, 2.811, 16.138], [4.299, 2.252, 14.948], [10.108, 8.85, 15.478], [6.634, 6.993, 16.346], [1.01, 5.1, 17.31], [1.522, 7.163, 12.934]]}, "structure_after_r2SCAN": {"cell_angstrom": [10.5, 10.5, 29.0], "elements": "Si Si Si O O Si O Si O O O O O Si O Si O Si O O O Si O O Si O O O O O Si Si Si O Si Si O Si O O O O Si O Si O O O O O Si Si O O O Si Si O O O Si O O Si O O O O O O O O O O Hf O Hf Hf Hf O O Hf O O O O O O Hf Hf O Hf Hf O O Hf Hf O O Hf Hf Hf O O O Hf O Hf O Hf Hf O O O O O Hf O O Hf O O O O O O O O O O Hf O O O O O Hf O O Hf O O O Hf Yb Yb O Ba O O Yb O O O O O Yb O O Yb Yb Ba O", "tags": "0111111110000101010111011111001000110011111001111100000000010000100101112111222211211221122121221212212121112212111211221111212112112221212222211111111111111111111", "positions_angstrom": [[6.223, 4.49, 6.376], [6.098, 4.356, 9.512], [8.4, 2.467, 10.601], [2.181, 6.212, 15.087], [4.735, 6.007, 15.473], [9.925, 6.176, 10.314], [0.442, 5.247, 9.355], [1.022, 10.473, 12.798], [9.757, 5.247, 11.584], [4.187, 0.811, 5.726], [7.568, 8.087, 5.828], [6.368, 3.982, 7.904], [7.666, 4.291, 5.628], [3.628, 6.044, 14.353], [9.73, 7.758, 7.309], [3.758, 2.62, 10.758], [4.166, 2.169, 7.92], [4.384, 3.299, 13.607], [9.373, 4.705, 7.563], [9.041, 2.526, 12.07], [2.498, 9.568, 13.193], [2.588, 8.026, 12.518], [4.89, 8.663, 6.181], [-0.292, 6.894, 15.072], [6.824, 9.784, 15.334], [4.697, 3.77, 10.075], [8.471, 6.704, 9.74], [6.805, 8.881, 10.358], [3.679, 10.112, 8.019], [10.27, 10.38, 7.036], [7.252, 10.201, 9.365], [9.988, 9.17, 8.05], [6.169, 7.696, 6.636], [6.127, 0.39, 8.201], [6.984, 7.334, 9.657], [0.823, 6.19, 14.129], [9.416, 6.224, 5.279], [9.2, 7.764, 5.774], [9.678, 2.95, 9.677], [0.489, 4.671, 13.77], [3.834, 7.282, 13.253], [0.825, 10.081, 11.207], [1.174, 8.779, 10.277], [8.571, 9.499, 8.727], [10.389, 3.931, 8.575], [6.086, 5.965, 9.925], [7.759, 1.006, 10.207], [7.256, 3.613, 10.386], [0.127, 7.602, 10.553], [7.893, 10.387, 16.481], [9.216, 4.729, 5.933], [3.746, 9.859, 6.399], [6.428, 7.874, 8.26], [5.076, 3.48, 5.771], [2.205, 9.547, 5.859], [0.645, 10.102, 5.703], [0.906, 2.618, 6.034], [0.977, 9.071, 8.67], [0.717, 1.18, 5.231], [2.222, 3.016, 10.736], [3.995, 2.358, 6.3], [5.842, 6.102, 6.338], [2.51, 2.918, 5.908], [4.596, 0.791, 8.682], [4.236, 1.12, 10.207], [0.59, 2.769, 7.654], [10.373, 3.712, 5.357], [2.615, 8.246, 10.904], [10.183, 8.895, 5.008], [7.738, 8.471, 14.906], [4.223, 2.37, 12.324], [3.487, 4.648, 13.502], [9.284, 4.813, 22.052], [5.754, 0.616, 18.35], [7.514, 4.757, 18.267], [8.955, 3.344, 17.847], [0.535, 0.678, 22.345], [5.784, 8.586, 23.442], [2.28, 3.34, 23.444], [5.784, 10.06, 22.053], [4.071, 3.469, 20.06], [9.269, 2.42, 19.794], [5.783, 2.088, 21.86], [0.494, 0.864, 20.243], [0.285, 0.134, 16.493], [4.032, 2.043, 23.817], [0.534, 2.048, 23.817], [3.955, 0.924, 20.158], [5.791, 2.188, 19.733], [9.283, 3.342, 23.445], [2.285, 10.063, 22.059], [9.148, 7.327, 19.723], [5.78, 3.338, 23.444], [7.51, 6.089, 20.209], [0.534, 7.296, 23.818], [9.287, 8.591, 23.446], [3.843, 10.244, 18.45], [2.284, 2.09, 21.859], [5.404, 8.953, 15.486], [4.033, 0.676, 22.344], [4.031, 5.924, 22.338], [7.578, 10.035, 18.613], [5.787, 7.336, 21.855], [4.129, 6.133, 20.247], [7.529, 2.043, 23.816], [0.486, 10.303, 18.47], [5.774, 6.033, 18.226], [2.262, 2.466, 19.783], [7.534, 7.293, 23.811], [0.533, 5.929, 22.342], [5.916, 7.469, 19.71], [0.53, 4.49, 23.871], [2.765, 3.478, 17.837], [-0.111, 9.791, 13.699], [2.174, 1.068, 18.328], [4.032, 4.484, 23.866], [9.43, 1.848, 16.456], [0.555, 6.643, 20.084], [9.29, 2.092, 21.861], [2.284, 8.588, 23.444], [4.242, 8.62, 19.581], [7.469, 3.415, 19.908], [5.708, 3.391, 17.979], [7.491, 0.905, 20.224], [7.532, 4.486, 23.867], [7.56, 8.674, 20.136], [9.286, 10.063, 22.058], [8.196, 2.514, 15.191], [0.521, 3.426, 19.719], [5.783, 4.81, 22.052], [2.477, 7.356, 19.701], [9.21, 0.96, 18.386], [4.035, 7.291, 23.811], [2.282, 7.34, 21.858], [9.294, 7.342, 21.858], [1.981, 9.002, 18.652], [7.532, 5.925, 22.34], [9.532, 8.896, 18.488], [2.28, 4.812, 22.056], [7.533, 0.674, 22.344], [4.036, 9.733, 23.869], [7.532, 9.735, 23.87], [0.536, 9.738, 23.874], [4.134, 4.807, 18.55], [0.571, 3.32, 12.033], [2.344, 1.995, 16.337], [6.455, 8.464, 17.934], [8.233, 4.677, 13.518], [2.717, 6.19, 18.166], [1.303, 1.505, 13.111], [4.195, 10.457, 14.534], [7.194, 4.922, 16.275], [3.5, 0.103, 16.464], [5.891, 3.726, 13.915], [8.861, 6.25, 18.08], [6.228, 0.616, 14.609], [6.268, 2.881, 15.772], [0.509, 2.852, 16.07], [3.993, 2.333, 14.916], [9.764, 8.943, 15.402], [6.357, 7.017, 16.25], [0.558, 5.132, 17.227], [1.27, 7.176, 12.906]]}, "run_times": ["melt and quench of 2 cells with the learned potential PET-MAD, 64 runs (163 atoms): 3,443 to 9,035 s each on 4 vCPUs (AMD EPYC, Intel Xeon).", "r²SCAN relaxation in VASP, 128 runs (163 atoms): 1,469 to 5,126 s each on 16 vCPUs (AMD EPYC, Intel Xeon).", "HSE06 single point in VASP, 4 runs (163 atoms): 1,320 to 2,649 s each on 16 vCPUs (AMD EPYC, Intel Xeon)."]}